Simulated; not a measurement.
{"formula": "BP", "crystal": "BP", "space_group": "F-43m", "property": "how much a point defect lowers the lattice thermal conductivity", "of": {"defect": "N on P's site", "site": "4c (0.25, 0.25, 0.25)", "charge": 0, "unpaired_electrons": 0, "guest's_distance_from_that_site_in_r²SCAN_Å": 0.0, "masses_amu": {"N": 14.0, "P": 31.0}, "1e20_per_cm3_as_percent_of_the_atoms": 0.12}, "series": ["Defects on P's site in BP, at a charge of 0, as scatterers of heat", "N on P's site in BP, at each charge, as a scatterer of heat", "N on P's site in different crystals, at a charge of 0, as a scatterer of heat"], "method": {"programs": "VASP 6.6.1 for the forces, phono3py 4.13 for three-phonon scattering and the Boltzmann equation, FourPhonon 1.3 for four-phonon scattering, and our own scripts for the sum over the three lowest branches, isotope scattering (by Tamura's formula), relaxations, force constants and T-matrix", "steps": ["The defect's spin and starting structure were taken from a separate search of ours in VASP, among several structures. By that search's energies in r²SCAN, set against HSE06's band edges, this is its stable charge for Fermi levels from 0 to 1.96 eV above the valence-band top, in a gap of 1.96 eV.", "It was relaxed in r²SCAN in supercells of 64 and 216 sites, and from r²SCAN's structure in HSE06 and in PBEsol in 64, each at that method's own lattice constants. Since one k-point can distort a defect in the small supercell, r²SCAN relaxed it there with 4 symmetric ones, and the force that one alone then leaves was taken out of the other two methods' relaxations. Its distances and stretching constants are given for the large supercell in r²SCAN, and for the small one in the other two.", "In each of those, force constants were calculated for the guest and its first neighbours, and for any far-moved or spin-bearing atoms and their neighbours, by moves of ±0.02 Å, with symmetry used for equivalent atoms. In r²SCAN's small supercell that was done for the nearest 17 atoms, out to about the second neighbours, and every method takes the outer ones' part from there. HSE06 and PBEsol take the change from the small supercell to the large one from r²SCAN. Further out, to about 9 Å, the change in the force constants comes from the defect's strain and the pure crystal's third-order constants.", "Each phonon's rate of scattering is the T-matrix's, which holds to all orders for one defect in an endless crystal (after Mingo and others, 2010). It's averaged over the defect's orientations, multiplied by the concentration, and added to the phonon's other rates. A rate that is given for a frequency is a weighted mean over the phonons within about 12% of it, each scaled to it as the fourth power (or within about 20% and as the square, for the pure crystal's). So near a sharp resonance it can be far from the rate at that very frequency. Mass and bonds interfere, so their separate parts don't add up to the whole. A resonance here is a frequency at which one scattering channel's phase shift rises through an odd multiple of π/2, where that channel scatters as strongly as it can. It may be sharp or very broad, and is counted only if the shift goes on by at least 0.1π before it falls back. The shifts are found with the crystal's spectrum smoothed over about 0.2% of its highest frequency, so a resonance that needs a sharper feature of that spectrum, such as a flat band's edge, isn't counted. In 200 tests on coarser grids of frequencies and wavevectors, 96% gave the same result within 3%. In the others the lowest resonance moved by up to 60%, or was found on only one grid.", "The pure crystal was relaxed in each method, at 0 K and with no thermal expansion. HSE06's was relaxed in r²SCAN with the hybrid's change in the forces and stress added, as found in a supercell of 64 atoms.", "Its harmonic force constants come from moving each atom by ±0.02 Å, in r²SCAN in a supercell of 216 atoms. HSE06's and PBEsol's are those, plus the method's own difference from r²SCAN in 64 atoms. Each supercell has one k-point, away from Γ, and a cutoff of 420 eV. The dipoles' long-range part has VASP's Born charges in PBEsol, and the electronic permittivity in r²SCAN from our DFT code.", "Its third- and fourth-order constants were fitted to the forces in small, randomly shaken supercells, in r²SCAN and in PBEsol. HSE06 has no fit of its own. It takes r²SCAN's, with the third order multiplied by 1.04, the ratio of the two methods' cubic forces in one shaken supercell.", "The conductivity is the lattice's alone, with three-phonon, four-phonon and natural isotope scattering, and is a mean over directions unless one is named. Relaxation times were summed over a mesh of 29,791 wavevectors, except in the three lowest branches, which our own script summed over 6,000 distinct ones that crowd towards Γ. There the three- and four-phonon rates are interpolated, with the three-phonon ones near Γ calculated on meshes two and four times as fine. For longer waves than were calculated, both are taken to fall as the square of the frequency. What the full solution of the Boltzmann equation adds to the relaxation times' result was taken from a mesh of 9,261 wavevectors, and the tunnelling between branches was added."], "known_error": "This method missed our pass mark against measurements at 300 K. For 11 impurities that give few free carriers, r²SCAN's added thermal resistivity is typically off by a factor of 1.6, either way, where the mark was 1.5. The worst three are off by 2.5 to 3, and the conductivity itself typically by 22%. Of 21 pairs of their samples that differ clearly, 15 are in the right order. A twelfth impurity gave no result. The change in the force constants is cut off beyond the nearest atoms, in every method alike. Against r²SCAN's own forces for a frozen sound wave, on ten dopants, that put the bonds' part of the scattering off by about 10% in the middle of the acoustic band, and by a typical factor of 1.5 (2.7 at worst) at the lowest frequencies tested, either way. Against published calculations of 12 defects, r²SCAN's added resistivity is within 40% for nine. For three shallow dopants it's about two to four times smaller than theirs, which we haven't explained."}, "results": {"r²SCAN": {"mean_conductivity_at_300_K_W_per_m_K": {"pure": 452, "1e17 per cm³": 451, "1e18 per cm³": 450, "1e19 per cm³": 434, "1e20 per cm³": 345, "1e21 per cm³": 175}, "defects_per_cm3_that_lower_it_by": {"a tenth": 3e+19, "half": 4.9e+20}, "with_1e20_defects_per_cm3": {"fall_at_300_K_percent": 24, "added_thermal_resistivity_at_300_K_m_K_per_kW": 0.69, "conductivity_at_300_K_with_part_of_the_scattering_W_per_m_K": {"the change of mass alone": 360, "the change of the bonds alone": 382}, "other_conductivities_W_per_m_K": {"at 200 K": {"pure": 903, "with_defects": 610}, "at 400 K": {"pure": 297, "with_defects": 243}, "at 600 K": {"pure": 177, "with_defects": 155}, "with boundaries that limit free paths to 20 nm, at 300 K": {"pure": 34.1, "with_defects": 30.3}, "with boundaries that limit free paths to 100 nm, at 300 K": {"pure": 105, "with_defects": 82.6}, "with boundaries that limit free paths to 1000 nm, at 300 K": {"pure": 272, "with_defects": 200}}, "below_which_half_of_the_heat_is_carried_by_relaxation_times_at_300_K": {"frequency_THz": {"pure": 5.7}, "free_path_nm": {"pure": 540}}, "mean_scattering_rates_of_phonons_at_300_K_per_ns": {"1.5 THz": {"by_the_defects": 0.012, "by_their_mass_alone": 0.01, "by_their_bonds_alone": 0.0028, "in_the_pure_crystal": 2.3}, "2 THz": {"by_the_defects": 0.039, "by_their_mass_alone": 0.032, "by_their_bonds_alone": 0.0092, "in_the_pure_crystal": 4.8}, "3 THz": {"by_the_defects": 0.19, "by_their_mass_alone": 0.16, "by_their_bonds_alone": 0.053, "in_the_pure_crystal": 7.2}, "4 THz": {"by_the_defects": 0.57, "by_their_mass_alone": 0.52, "by_their_bonds_alone": 0.2, "in_the_pure_crystal": 6.8}, "6 THz": {"by_the_defects": 3.7, "by_their_mass_alone": 3.0, "by_their_bonds_alone": 1.7, "in_the_pure_crystal": 15}, "8 THz": {"by_the_defects": 23, "by_their_mass_alone": 14, "by_their_bonds_alone": 10, "in_the_pure_crystal": 36}}}, "lowest_resonance": "none up to 12 THz, below which over 90% of the pure crystal's heat is carried", "the_guest's_neighbours": [{"to": "4 B", "distance_Å": 1.71, "stretching_constant_eV_per_Å2": 2.7}], "P's_neighbours_in_the_pure_crystal": [{"to": "4 B", "distance_Å": 1.96, "stretching_constant_eV_per_Å2": 9.3}], "principal_stiffnesses_against_moving_that_atom_alone_eV_per_Å2": {"N": [18.4, 18.4, 18.4], "P in the pure crystal": [23.3, 23.3, 23.3]}}, "HSE06": {"mean_conductivity_at_300_K_W_per_m_K": {"pure": 513, "1e17 per cm³": 513, "1e18 per cm³": 511, "1e19 per cm³": 490, "1e20 per cm³": 377, "1e21 per cm³": 187}, "defects_per_cm3_that_lower_it_by": {"a tenth": 2.5e+19, "half": 4.1e+20}, "with_1e20_defects_per_cm3": {"fall_at_300_K_percent": 26, "added_thermal_resistivity_at_300_K_m_K_per_kW": 0.7, "conductivity_at_300_K_with_part_of_the_scattering_W_per_m_K": {"the change of mass alone": 398, "the change of the bonds alone": 425}, "other_conductivities_W_per_m_K": {"at 200 K": {"pure": 1010, "with_defects": 657}, "at 400 K": {"pure": 339, "with_defects": 268}, "at 600 K": {"pure": 202, "with_defects": 173}, "with boundaries that limit free paths to 20 nm, at 300 K": {"pure": 35.3, "with_defects": 31.2}, "with boundaries that limit free paths to 100 nm, at 300 K": {"pure": 112, "with_defects": 86.6}, "with boundaries that limit free paths to 1000 nm, at 300 K": {"pure": 305, "with_defects": 215}}, "below_which_half_of_the_heat_is_carried_by_relaxation_times_at_300_K": {"frequency_THz": {"pure": 5.9}, "free_path_nm": {"pure": 550}}, "mean_scattering_rates_of_phonons_at_300_K_per_ns": {"1.5 THz": {"by_the_defects": 0.011, "by_their_mass_alone": 0.0098, "by_their_bonds_alone": 0.0019, "in_the_pure_crystal": 2.2}, "2 THz": {"by_the_defects": 0.035, "by_their_mass_alone": 0.031, "by_their_bonds_alone": 0.0067, "in_the_pure_crystal": 4.2}, "3 THz": {"by_the_defects": 0.18, "by_their_mass_alone": 0.16, "by_their_bonds_alone": 0.045, "in_the_pure_crystal": 6.2}, "4 THz": {"by_the_defects": 0.56, "by_their_mass_alone": 0.51, "by_their_bonds_alone": 0.2, "in_the_pure_crystal": 6.6}, "6 THz": {"by_the_defects": 4.0, "by_their_mass_alone": 3.0, "by_their_bonds_alone": 1.9, "in_the_pure_crystal": 12}, "8 THz": {"by_the_defects": 24, "by_their_mass_alone": 14, "by_their_bonds_alone": 12, "in_the_pure_crystal": 32}}}, "lowest_resonance": "none up to 12 THz, below which over 90% of the pure crystal's heat is carried", "the_guest's_neighbours": [{"to": "4 B", "distance_Å": 1.7, "stretching_constant_eV_per_Å2": 3.5}], "P's_neighbours_in_the_pure_crystal": [{"to": "4 B", "distance_Å": 1.96, "stretching_constant_eV_per_Å2": 10.1}], "principal_stiffnesses_against_moving_that_atom_alone_eV_per_Å2": {"N": [20.4, 20.4, 20.4], "P in the pure crystal": [24.1, 24.1, 24.1]}}, "PBEsol": {"mean_conductivity_at_300_K_W_per_m_K": {"pure": 475, "1e17 per cm³": 475, "1e18 per cm³": 473, "1e19 per cm³": 455, "1e20 per cm³": 353, "1e21 per cm³": 174}, "defects_per_cm3_that_lower_it_by": {"a tenth": 2.7e+19, "half": 4.2e+20}, "with_1e20_defects_per_cm3": {"fall_at_300_K_percent": 26, "added_thermal_resistivity_at_300_K_m_K_per_kW": 0.73, "conductivity_at_300_K_with_part_of_the_scattering_W_per_m_K": {"the change of mass alone": 374, "the change of the bonds alone": 397}, "other_conductivities_W_per_m_K": {"at 200 K": {"pure": 938, "with_defects": 614}, "at 400 K": {"pure": 314, "with_defects": 251}, "at 600 K": {"pure": 187, "with_defects": 161}, "with boundaries that limit free paths to 20 nm, at 300 K": {"pure": 33.5, "with_defects": 29.6}, "with boundaries that limit free paths to 100 nm, at 300 K": {"pure": 104, "with_defects": 80.9}, "with boundaries that limit free paths to 1000 nm, at 300 K": {"pure": 280, "with_defects": 200}}, "below_which_half_of_the_heat_is_carried_by_relaxation_times_at_300_K": {"frequency_THz": {"pure": 5.5}, "free_path_nm": {"pure": 600}}, "mean_scattering_rates_of_phonons_at_300_K_per_ns": {"1.5 THz": {"by_the_defects": 0.013, "by_their_mass_alone": 0.011, "by_their_bonds_alone": 0.0024, "in_the_pure_crystal": 2.5}, "2 THz": {"by_the_defects": 0.041, "by_their_mass_alone": 0.035, "by_their_bonds_alone": 0.0082, "in_the_pure_crystal": 4.5}, "3 THz": {"by_the_defects": 0.21, "by_their_mass_alone": 0.18, "by_their_bonds_alone": 0.054, "in_the_pure_crystal": 5.9}, "4 THz": {"by_the_defects": 0.68, "by_their_mass_alone": 0.59, "by_their_bonds_alone": 0.24, "in_the_pure_crystal": 6.4}, "6 THz": {"by_the_defects": 5.8, "by_their_mass_alone": 3.8, "by_their_bonds_alone": 2.7, "in_the_pure_crystal": 13}, "8 THz": {"by_the_defects": 29, "by_their_mass_alone": 16, "by_their_bonds_alone": 16, "in_the_pure_crystal": 41}}}, "lowest_resonance": "none up to 12 THz, below which over 90% of the pure crystal's heat is carried", "the_guest's_neighbours": [{"to": "4 B", "distance_Å": 1.7, "stretching_constant_eV_per_Å2": 3.5}], "P's_neighbours_in_the_pure_crystal": [{"to": "4 B", "distance_Å": 1.96, "stretching_constant_eV_per_Å2": 9.5}], "principal_stiffnesses_against_moving_that_atom_alone_eV_per_Å2": {"N": [18.9, 18.9, 18.9], "P in the pure crystal": [22.4, 22.4, 22.4]}}}, "agreement": "At 300 K, 1e20 of these defects per cm³ lower the mean conductivity by 24% in r²SCAN, 26% in HSE06 and 26% in PBEsol. So the methods agree closely on the added resistivity, whose largest value is 1.07 times the smallest. Beside that of the P that it replaces, the guest's mean stiffness is 21% lower in r²SCAN, 16% lower in HSE06 and 16% lower in PBEsol. In every method the changes of mass and of the bonds scatter about equally. None of them has a resonance in the range that was searched.", "structure": {"host": {"cell_in_Å": {"r²SCAN": {"a": 4.532}, "HSE06": {"a": 4.516}, "PBEsol": {"a": 4.521}}, "sites_in_r²SCAN": [["B", "4a", 0.0, 0.0, 0.0], ["P", "4c", 0.25, 0.25, 0.25]], "starting_structure": "a measured one from the Crystallography Open Database"}, "the_guest's_place_in_r²SCAN_as_fractions_of_the_cell": [0.25, 0.25, 0.25], "nearby_atoms_in_r²SCAN_in_Å_from_the_guest_with_x_along_a_and_y_in_the_plane_of_a_and_b": [["N", 0.0, 0.0, 0.0], ["B", -0.99, -0.99, -0.99], ["B", 0.99, 0.99, -0.99], ["B", 0.99, -0.99, 0.98], ["B", -0.99, 0.99, 0.98], ["P", 2.22, 2.22, 0.01], ["P", -2.22, -2.22, 0.01], ["P", -2.22, 0.02, -2.22], ["P", -0.01, 2.22, -2.22], ["P", 2.22, 0.02, 2.22], ["P", -0.01, -2.22, 2.22], ["P", 2.22, -2.22, -0.02], ["P", 0.02, -2.22, -2.22], ["P", 2.22, -0.01, -2.22], ["P", -2.22, 2.22, -0.02], ["P", -2.22, -0.01, 2.22], ["P", 0.02, 2.22, 2.22]]}, "notes": {"on all the methods": ["These values are for this defect alone, spread at random, with no clusters or precipitates. The higher concentrations may be far more than the crystal can dissolve.", "Spin–orbit coupling is left out.", "In r²SCAN, the added resistivity at 1e20 per cm³ changes by 0.11% without the finest mesh of wavevectors, by relaxation times, and by 4.7% if the second neighbours' own force constants come from the strain alone.", "The pure crystal's own force constants and scattering rates were calculated once beforehand, in 77 core-hours, which the runs below leave out."]}, "run_times": ["r²SCAN relaxation in VASP (64 atoms): 235 s on 32 vCPUs (AMD EPYC).", "r²SCAN relaxation in VASP, 2 runs (64 to 216 atoms): 26 to 520 s each on 16 vCPUs (AMD EPYC).", "r²SCAN force constants in VASP, 3 runs (64 to 216 atoms): 398 to 1,046 s each on 16 vCPUs (AMD EPYC, Intel Xeon).", "the change in the force constants, and the supercell's stability, 4 runs: 2 to 3 s each on 4 vCPUs (AMD EPYC, Intel Xeon).", "the T-matrix, and the Boltzmann equation in phono3py, 3 runs: 294 to 463 s each on 16 vCPUs (AMD EPYC, Intel Xeon).", "the scattering's phase shifts, for any resonances, 3 runs: 105 to 107 s each on 16 vCPUs (Intel Xeon).", "HSE06 relaxation in VASP (64 atoms): 199 s on 16 vCPUs (AMD EPYC).", "HSE06 force constants in VASP (64 atoms): 762 s on 16 vCPUs (AMD EPYC).", "PBEsol relaxation in VASP (64 atoms): 59 s on 16 vCPUs (AMD EPYC).", "PBEsol force constants in VASP (64 atoms): 96 s on 16 vCPUs (AMD EPYC)."]}